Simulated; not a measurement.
{"formula": "TbZrSb", "space_group": "I4/mmm", "property": "Mössbauer parameters", "of": {"nucleus": "121Sb"}, "method": {"name": "r²SCAN+rVV10", "program": "our DFT code", "known_error": "In our tests its isomer shifts missed 16 measured ones by 0.5 mm/s on average, and its quadrupole couplings missed 83 measured ones of various elements, three of them Sb's, by 10% in the median."}, "notes": ["The parameters are for atoms at rest. Velocities are for the γ ray of 37.13 keV. The coupling is eQVzz, for the ground level's tabulated quadrupole moment Q of −543 mb (Stone, IAEA, INDC(NDS)-0833, 2021).", "The isomer shift is against InSb, from the density at the nucleus by a straight line that is fitted to the measured shifts of 16 sites. In our tests that line put InSb itself at +0.47 mm/s, and not at zero. How well it ranks similar crystals hasn't been tested. Any hyperfine field from the 4f moments of Tb is left out.", "Spin–orbit coupling is left out, which can move the gradients at and beside Sb. In our tests it moved some heavy elements' by next to nothing, and Bi's in Bi₂Se₃ by over half.", "The remaining notes are on the crystal's structure and ground state.", "Tb is calculated as trivalent, with its 4f electrons held in the core, so their moment and levels are left out. Its PAW file is pslibrary's, regenerated with an added f projector that was set by agreement with VASP.", "The ground state's values with spin–orbit coupling are our DFT code's without it, plus the changes that VASP finds in r²SCAN, since our DFT code can't add it with our PAW files that hold 4f electrons in the core."], "structure": {"cell": {"a": 4.258, "c": 16.629}, "sites": [["Tb", "4e", 0, 0, 0.177], ["Zr", "4c", 0, 0.5, 0], ["Sb", "4e", 0, 0, 0.3675]], "relaxed_in": "r²SCAN+rVV10", "starting_structure": "a calculated one from the Materials Project"}, "values": {"sites": {"Sb": {"isomer_shift_mm_per_s": 2.08, "quadrupole_coupling_mm_per_s": -0.96, "Vzz_1e21_V_per_m2": 2.19, "asymmetry": 0, "Vzz_axis": "along c (towards a neighbouring Tb)"}}}, "ground_state": {"method": "r²SCAN+rVV10", "program": "our DFT code", "energy_above_hull_meV_per_atom": 0, "magnetic_order_without_4f_moments": "none"}, "notes_on_the_results": {"notes": ["By Löwdin's projections, Sb's valence shell holds 1.45 s and 3.80 p electrons, of which the p orbital along the axis of Vzz holds 1.27 electrons, and the two across it 1.27 each on average. These counts move charge from anions to cations, so they compare only between sites with like neighbours, and to about 0.03 electron. In our tests an imbalance of under 0.2 electron followed the gradient poorly. In a few test crystals an s electron was worth about −19 mm/s of shift, and a p electron +1."]}, "run_times": {"this_property": ["Our DFT code, r²SCAN+rVV10 single point with electric field gradients, 2 runs (6 atoms): 9 s (1,600 k-points) and 11 s (2,700 k-points) on 16 vCPUs (AMD EPYC).", "Our DFT code, r²SCAN+rVV10 single point (6 atoms, 576 k-points): 17 s on 4 vCPUs (AMD EPYC).", "Together these used 6.5 vCPU-minutes."]}}